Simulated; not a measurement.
{"title": "Diffusion of B through ordered TiTaN₂, as an interstitial", "series": ["B in conducting nitrides, between the sites", "Light impurities in ordered TiTaN₂, between the sites"], "method": "Plane-wave PAW DFT in VASP 6.6.1, in a neutral periodic cell of the ideal crystal, of fixed size, with no spin–orbit coupling. The supercells have no spin, though PBEsol tested the guest's main structures for a moment. The learned potentials PET-OMat-S 1.0 and PET-MAD-S 1.6 proposed structures and shaped the optimiser's steps, and give none of the values. r²SCAN relaxed them with quicker settings: a coarse 2×2×2 k-mesh, a smearing of 0.2 eV, a cutoff of 400 eV, and softer PAW datasets, some with fewer semicore shells. Those also gave the guest's force constants, by central differences with the host held still. Its final energies are single points at 500 eV, with the recommended or harder datasets, on a 5×5×5 mesh in the coarse mesh's density (Harris's energy), extrapolated from a smearing of 0.1 eV to none. For those each structure was given any symmetry that it had within 0.1 Å, and stretched to those datasets' lattice, which was relaxed at 800 eV. r²SCAN+rVV10, PBEsol and RPBE gave single points at those structures on the coarse mesh, stretched to each one's own lattice (for r²SCAN+rVV10 only to first order, by the pressure), and take r²SCAN's correction for the mesh and its force constants. Each relaxed its own gases and elements.", "search": "Between them the potentials found 90 forms and tried 375 paths. r²SCAN's runs on those that could matter numbered 99 for single points, 9 for relaxations and 14 for searches for saddles. Each new saddle that converged was followed down to its ends. Twenty random cases were searched again, harder and from another seed but with the same potentials. They gave no path that was over 0.02 eV (1%) lower. The guest may push out a host atom that stays near, but the crystal has no other defect. In a real film, grain boundaries are often much faster than the lattice.", "definitions": "A migration barrier is the highest saddle of the lowest path found on which the guest can travel without end in those directions, over its lowest form. Directions are on the conventional cell's three axes. The diffusivity is a lone interstitial's, from harmonic transition-state theory for each hop found, summed over the crystal's network of them. It counts only the guest's own vibrations, and leaves out the host's, tunnelling, recrossing, expansion, melting and changes of phase. The theory fails where a barrier is under a few kT, and an error of 0.1 eV is 0.75 decades at 400 °C. The activation energy and D₀ are those of the tangent to ln D against 1/kT. The permeability is the interstitials' steady flux times a film's thickness, with 1 bar of each named gas on one side and no guest on the other. It assumes a dilute solution, surfaces in equilibrium with the gases, and that no compound of the guest forms, so under a reactive gas it's only a coefficient, to be scaled down to the guest's real activity. A relaxation volume is the defect's swelling of the crystal at a fixed shape: the rise in the cell's pressure times its volume, over the bulk modulus for an even scaling of the perfect crystal. A free crystal's can differ much where the crystal is anisotropic or its atoms shift under pressure, and a small one even in sign. The strain energy is roughly what the even swelling would release, and hasn't been taken off.", "known_errors": "The main method was set against measurements of B, C, N or O in compounds: 1 of its activation energies was off by 8% (0.17 eV too high). That had too few cases for a verdict. Any other quantity here is unchecked. In tests, a still finer mesh moved barriers by up to 0.04 eV (3%) in eight cases, harder datasets at 600 eV by up to 0.01 eV (1%) in six, and a self-consistent density by as much in five. The fine mesh's own correction can be 0.2 eV (about 10%), so the path that the coarse one chose may not be quite the lowest. The cell's size wasn't tested. Relaxation volumes come from the coarse mesh, and were up to 12% off for five interstitials, and probably about 20% for copper's vacancy, though one doubtful test gave 50%. A hop that seemed to lie well under the highest had only one single point, which can miss its top.", "doubts": ["Some of these results are doubtful; see the notes after them."], "host": {"name": "ordered TiTaN₂", "structure": "rock salt with its two metals in the γ-LiFeO₂ order, as a model of the random alloy", "space_group": "I4_1/amd (141)", "r²SCAN lattice constants, Å": [4.325, 4.325, 8.662], "r²SCAN bulk modulus, under a uniform stretch with no relaxation, GPa": 323, "supercell": "128 sites, about 12 Å or more from their images", "formation energy, eV per atom": {"r²SCAN": -1.48, "r²SCAN+rVV10": -1.56, "PBEsol": -1.53, "RPBE": -1.12}, "r²SCAN mean Bader charges, e": {"Ti": 1.72, "Ta": 2.0, "N": -1.86}}, "traps": "In r²SCAN, the N vacancy binds this guest by 3.94 eV. In r²SCAN, the Ta vacancy binds this guest by 1.09 eV. That vacancy isn't a plain one: when alone a host atom takes another element's site, and with the guest a host atom takes another element's site. In r²SCAN, the Ti vacancy binds this guest by 1.13 eV. That vacancy isn't a plain one: with the guest a host atom leaves its site. With vacancies in equilibrium, r²SCAN has at most about 10^-16 of the guests as interstitials at 400 °C. So a measured diffusivity would be that much lower, unless the guest moves faster with vacancies, which wasn't calculated. Such traps lower the effective diffusivity, but not the steady permeation by interstitials.", "values": {"migration barrier along [0 0 1], eV": {"static": {"r²SCAN": 2.71, "r²SCAN+rVV10": 2.72, "PBEsol": 2.4, "RPBE": 2.5}, "with zero-point energies": {"r²SCAN": 2.69, "r²SCAN+rVV10": 2.71, "PBEsol": 2.38, "RPBE": 2.48}}, "migration barrier in all three dimensions, eV": {"static": {"r²SCAN": 2.72, "r²SCAN+rVV10": 2.73, "PBEsol": 2.4, "RPBE": 2.52}, "with zero-point energies": {"r²SCAN": 2.7, "r²SCAN+rVV10": 2.71, "PBEsol": 2.38, "RPBE": 2.5}}, "agreement": "r²SCAN, r²SCAN+rVV10, PBEsol and RPBE put the lowest static barrier from 2.40 to 2.72 eV, a spread of 12% of r²SCAN's value.", "diffusivity in the fastest direction": {"direction, in r²SCAN at 400 °C": "along [0 0 1]", "log₁₀ D, with D in m²/s": {"100 °C": {"r²SCAN": -43.1, "r²SCAN+rVV10": -43.3, "PBEsol": -39.0, "RPBE": -40.3}, "400 °C": {"r²SCAN": -26.8, "r²SCAN+rVV10": -26.9, "PBEsol": -24.5, "RPBE": -25.3}, "800 °C": {"r²SCAN": -19.3, "r²SCAN+rVV10": -19.3, "PBEsol": -17.8, "RPBE": -18.3}}, "activation energy at 400 °C, eV": {"r²SCAN": 2.71, "r²SCAN+rVV10": 2.73, "PBEsol": 2.4, "RPBE": 2.5}, "log₁₀ D₀ at 400 °C, with D₀ in m²/s": {"r²SCAN": -6.5, "r²SCAN+rVV10": -6.5, "PBEsol": -6.5, "RPBE": -6.5}}, "diffusivity in the slowest direction": {"direction, in r²SCAN at 400 °C": "within the (0 0 1) plane", "log₁₀ D, with D in m²/s": {"100 °C": {"r²SCAN": -43.6, "r²SCAN+rVV10": -43.6, "PBEsol": -39.2, "RPBE": -40.9}, "400 °C": {"r²SCAN": -27.2, "r²SCAN+rVV10": -27.2, "PBEsol": -24.8, "RPBE": -25.7}, "800 °C": {"r²SCAN": -19.6, "r²SCAN+rVV10": -19.6, "PBEsol": -18.1, "RPBE": -18.7}}, "activation energy at 400 °C, eV": {"r²SCAN": 2.72, "r²SCAN+rVV10": 2.73, "PBEsol": 2.4, "RPBE": 2.52}, "log₁₀ D₀ at 400 °C, with D₀ in m²/s": {"r²SCAN": -6.8, "r²SCAN+rVV10": -6.8, "PBEsol": -6.8, "RPBE": -6.8}}, "log₁₀ of the permeability in the fastest direction, in atoms m⁻¹ s⁻¹": {"under B₂H₆ and H₂": {"100 °C": {"r²SCAN": -53.3, "r²SCAN+rVV10": -53.6, "PBEsol": -57.6, "RPBE": -51.7}, "400 °C": {"r²SCAN": -17.2, "r²SCAN+rVV10": -17.4, "PBEsol": -19.6, "RPBE": -16.3}, "800 °C": {"r²SCAN": -0.4, "r²SCAN+rVV10": -0.5, "PBEsol": -1.9, "RPBE": 0.2}}}}, "the lowest form, in r²SCAN": {"form": "The guest is on a site of N, 0.02 Å from its centre. An atom of N (1.4 Å from the guest) lies off the sites, or shares one.", "guest's nearest atoms' distances, Å": {"N": [1.42]}, "guest's Bader charge, e": -0.53, "guest's Bader volume, Å³": 8.6, "quanta of the guest's vibrations, meV": [73, 82, 124], "relaxation volume, Å³": 13.3, "strain energy of the fixed cell, eV": 0.14, "atoms around the guest (x y z from it, Å)": "N -0.72 -0.88 0.85; Ti 0.00 2.15 -0.08; Ta -0.01 0.04 -2.20; Ta 2.20 0.06 -0.12; Ta -2.27 0.05 -0.10; Ti 0.08 0.18 2.28; Ti 0.07 -2.30 -0.22; N 2.16 -0.01 2.13; N 2.15 -2.17 -0.02; N -0.02 2.22 2.14; N 2.15 2.21 -0.06; N -2.19 2.20 -0.05; N 2.13 -0.05 -2.29; N -0.03 2.22 -2.20; N -2.17 0.03 -2.27; N -0.02 -2.20 -2.25; N -2.35 0.12 2.24; N -2.34 -2.28 -0.18; N 0.12 -2.41 2.33; Ta -1.99 -2.00 1.97"}, "the highest saddle for travel along [0 0 1], in r²SCAN": {"on a hop in which": "the guest moves 1.04 Å", "form": "The guest lies 1.39 Å from the nearest site, which is one of N.", "guest's nearest atoms' distances, Å": {"N": [1.4, 1.45]}, "guest's Bader charge, e": 1.37, "guest's Bader volume, Å³": 3.5, "quanta of the guest's vibrations across the path, meV": [103, 137], "relaxation volume, Å³": 13.2, "strain energy of the fixed cell, eV": 0.13, "atoms around the guest (x y z from it, Å)": "N 1.22 0.69 0.04; N -0.89 -1.15 0.02; Ta -1.55 1.31 0.11; Ti 1.36 -1.59 -0.02; N -1.20 0.94 -2.05; Ti 0.97 0.94 -2.23; N -1.17 0.95 2.19; N 1.06 -1.25 -2.11; Ta 1.05 0.81 2.34; N 1.09 -1.30 2.10; Ta -1.14 -1.28 -2.22; Ti -1.07 -1.29 2.25; Ti 1.08 3.17 0.07; Ta 3.30 0.94 0.03; N -1.13 3.24 0.06; Ti -3.20 -1.35 0.07"}, "the highest saddle for travel in all three dimensions, in r²SCAN": {"on a hop in which": "the guest moves 1.76 Å", "form": "The guest lies 1.27 Å from the nearest site, which is one of N.", "guest's nearest atoms' distances, Å": {"N": [1.4, 1.47]}, "guest's Bader charge, e": 1.39, "guest's Bader volume, Å³": 3.6, "quanta of the guest's vibrations across the path, meV": [95, 138], "relaxation volume, Å³": 12.5, "strain energy of the fixed cell, eV": 0.12, "atoms around the guest (x y z from it, Å)": "N -0.02 -0.66 -1.23; N -0.02 1.16 0.90; Ti 0.02 -1.14 1.59; Ta -0.05 1.71 -1.32; N 2.09 -0.77 1.11; N -2.10 -0.76 1.14; Ti -2.31 -0.79 -0.99; Ti 2.29 -0.70 -1.11; N 2.09 1.43 -1.06; N -2.15 1.40 -1.09; Ta 2.21 1.45 1.18; Ta -2.24 1.47 1.14; Ta 0.02 -3.01 -1.08; N -0.04 -3.04 1.16; Ta -0.08 -0.75 -3.38; Ti -0.01 1.46 3.17"}, "path": {"about": "These hops can be repeated without end, with any steps between forms that differ by under 0.35 Å, which are taken to have no barrier and aren't listed. Energies here are r²SCAN's with the quicker settings, which can be 0.1 eV or more off, over form A, which is the lowest. A form with no energy wasn't fully relaxed in DFT, and its shape may be a learned potential's. A is in none of these hops, so the barrier includes their forms' height over it, and reaching them from A may cost more.", "forms": {"A": {"energy, eV": 0.0, "form": "The guest is on a site of N, 0.02 Å from its centre. An atom of N (1.4 Å from the guest) lies off the sites, or shares one.", "guest's nearest atoms' distances, Å": {"N": [1.42]}}, "B": {"energy, eV": null, "form": "The guest lies 1.49 Å from the nearest site, which is one of Ti.", "guest's nearest atoms' distances, Å": {"N": [1.49, 1.49, 1.52]}}, "C": {"energy, eV": 2.12, "form": "The guest lies 1.57 Å from the nearest site, which is one of Ti.", "guest's nearest atoms' distances, Å": {"N": [1.47, 1.48]}}}, "hops": [{"from": "B", "to": "B", "top, eV": null, "note": "No saddle was shown to join these forms. The path is a learned potential's or a straight one, which DFT checked only by single points."}, {"from": "B", "to": "C", "top, eV": null, "note": "No saddle was shown to join these forms. The path is a learned potential's or a straight one, which DFT checked only by single points."}, {"from": "C", "to": "C", "in which": "the guest moves 1.04 Å", "top, eV": 2.63}, {"from": "C", "to": "B", "top, eV": null, "note": "No saddle was shown to join these forms. The path is a learned potential's or a straight one, which DFT checked only by single points."}]}, "notes_on_the_results": {"doubts": ["In r²SCAN, vacancies of all its elements, in the crystal's own proportions, cost only -0.56 eV each. So the real crystal is probably full of them, and the ideal one may describe it poorly."]}, "run_times": ["a perfect crystal, relaxed in r²SCAN in VASP, 5 runs (1 to 12 atoms): 60 to 2,772 s each on 32 vCPUs (AMD EPYC, Intel Xeon).", "a perfect crystal, relaxed in PBEsol in VASP, 4 runs (1 to 12 atoms): 65 to 1,221 s each on 32 vCPUs (AMD EPYC, Intel Xeon).", "a perfect crystal, relaxed in RPBE in VASP, 4 runs (1 to 12 atoms): 53 to 1,261 s each on 32 vCPUs (AMD EPYC).", "a perfect crystal, relaxed in r²SCAN+rVV10 in VASP, 4 runs (1 to 12 atoms): 73 to 1,289 s each on 32 vCPUs (AMD EPYC, Intel Xeon).", "a reference gas, relaxed in r²SCAN in VASP, with its vibrations, 3 runs (2 to 8 atoms): 197 to 926 s each on 16 vCPUs (AMD EPYC).", "a reference gas, relaxed in PBEsol in VASP, with its vibrations, 3 runs (2 to 8 atoms): 131 to 347 s each on 16 vCPUs (AMD EPYC).", "a reference gas, relaxed in RPBE in VASP, with its vibrations, 3 runs (2 to 8 atoms): 90 to 338 s each on 16 vCPUs (AMD EPYC).", "a reference gas, relaxed in r²SCAN+rVV10 in VASP, with its vibrations, 3 runs (2 to 8 atoms): 550 to 2,376 s each on 16 vCPUs (AMD EPYC).", "single points in r²SCAN and r²SCAN+rVV10 in VASP, with Bader charges by critic2, and r²SCAN's levels on the fine mesh, 5 runs (128 to 129 atoms): 5,234 to 15,444 s each on 32 vCPUs (AMD EPYC, Intel Xeon).", "a PBEsol single point in VASP, on the coarse mesh, 5 runs (128 to 129 atoms): 917 to 1,522 s each on 16 vCPUs (AMD EPYC, Intel Xeon).", "a RPBE single point in VASP, on the coarse mesh, 5 runs (128 to 129 atoms): 854 to 1,650 s each on 16 vCPUs (AMD EPYC, Intel Xeon).", "a search for forms and paths with the learned potential PET-OMat-S 1.0, which only proposes structures (129 atoms): 3,410 s on 8 vCPUs (AMD EPYC).", "a search for forms and paths with the learned potential PET-MAD-S 1.6, which only proposes structures (129 atoms): 8,871 s on 8 vCPUs (AMD EPYC).", "the choice of the next runs, with any further paths from the learned potential PET-OMat-S 1.0, 7 runs: 4 to 281 s each on 4 vCPUs (AMD EPYC, Intel Xeon).", "a r²SCAN single point in VASP, to screen a proposed structure, 99 runs (129 atoms): 676 to 1,782 s each on 16 vCPUs (AMD EPYC, Intel Xeon).", "a r²SCAN relaxation in VASP, with the guest's force constants, 9 runs (129 atoms): 2,837 to 15,809 s each on 32 vCPUs (AMD EPYC, Intel Xeon).", "a r²SCAN search for a saddle in VASP, with the guest's force constants and a descent to its ends, 13 runs (129 atoms): 1,253 to 27,805 s each on 32 vCPUs (AMD EPYC, Intel Xeon).", "a r²SCAN search for a saddle in VASP, from an elastic band, with the guest's force constants and a descent to its ends (129 atoms): 22,617 s on 32 vCPUs (Intel Xeon).", "the choice of the next runs, with any further paths from the learned potential PET-OMat-S 1.0, 8 runs: 3 to 166 s each on 16 vCPUs (AMD EPYC 9755, Intel Xeon 6975P-C, Intel Xeon Platinum 8488C).", "a learned potential's force constants, which shape the optimiser's steps, 8 runs (129 atoms): 30 to 69 s each on 16 vCPUs (AMD EPYC 9755, Intel Xeon 6975P-C, Intel Xeon Platinum 8488C).", "PBEsol single points in VASP, with and without spin, 2 runs (129 atoms): 1,973 to 2,155 s each on 16 vCPUs (Intel Xeon)."]}